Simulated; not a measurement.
{"formula": "TiCo3", "space_group": "R-3m", "property": "magnetic ground state among collinear orders", "method": {"name": "r²SCAN", "program": "dft", "known_error": "On metals of V to Ni other than oxides and halides in our tests, it told rightly whether a magnet has a net moment or is an antiferromagnet in 82 of 96, made strong magnets' net moments 14% too large on average, and gave moments to 13 of 22 that have no magnetic order. Its competing phases and elements may have used any of our builds. Put on one zero, their energies agreed within 0.13 meV per atom in nine of ten, but about one magnetic run in fifty ended in another state."}, "notes": ["The moments are spins alone, and a site's is that within a sphere whose radius is about 0.4 of its atom's shortest bond.", "A label such as Ti1 counts that element's sites, in the structure's order.", "Moments that are too large can reverse the polarisation's sign, as they do in iron.", "r²SCAN puts the magnetic metals Cr, Fe and Co too low in energy beside many of their compounds, so one that has been made can seem unstable, most of all where that element is among its competing phases.", "In our tests r²SCAN made most magnetic metals' net moments too large, a few by over half. A weak moment can be several times too large, and even a large one may not be real."], "caution": "Some of these results are doubtful; see the notes after them.", "values": {"magnetic_order": "ferrimagnetic", "kind_of_order_is_decided_in_this_method": true, "net_moment_μB_per_formula_unit": 3.01, "magnetisation_T": 0.75, "site_moments_μB": {"Ti1": -0.67, "Ti2": -0.59, "Co1": 1.49, "Co2": 1.32}, "spin_polarisation_at_fermi_level_percent": -67, "list_of_orders": [{"order": "the ground state's order (spins opposed in none of the Co2–Co2 pairs at 2.44 Å, none of the Co1–Co2 pairs at 2.51 Å, all of the Co1–Ti1 pairs at 2.53 Å, all of the Co2–Ti2 pairs at 2.54 Å and none of the Co2–Co2 pairs at 2.58 Å)", "energy_meV_per_magnetic_atom": 0}, {"order": "spins opposed in none of the Co2–Co2 pairs at 2.44 Å, none of the Co1–Co2 pairs at 2.51 Å, all of the Co1–Ti1 pairs at 2.53 Å, 2/3 of the Co2–Ti2 pairs at 2.54 Å and all of the Co2–Co2 pairs at 2.58 Å (0.2 to 0.6 μB on Ti)", "energy_meV_per_magnetic_atom": 47}, {"order": "spins opposed in 2/3 of the Co2–Co2 pairs at 2.44 Å, 2/3 of the Co1–Co2 pairs at 2.51 Å and 1/3 of the Co2–Co2 pairs at 2.58 Å (0.1 μB on Ti)", "energy_meV_per_magnetic_atom": 97}]}, "structure": {"cell": {"a": 5.068, "c": 18.799}, "sites": [["Ti", "3a", 0, 0, 0], ["Ti", "6c", 0, 0, 0.2182], ["Co", "9e", 0.5, 0, 0], ["Co", "18h", 0.1607, 0.8393, 0.5574]], "relaxed_in": "r²SCAN", "starting_structure": "a calculated one from the Alexandria database"}, "ground_state": {"method": "r²SCAN", "program": "dft", "energy_above_hull_meV_per_atom": 66}, "notes_on_the_results": {"notes": ["By their coarse meshes of k-points, the list's energies can be several meV off.", "The polarisation is averaged over about 0.1 eV, and is negative since it favours the minority spin.", "Another structure of this formula, a measured one (COD 1523987) in space group Pm-3m, lies 22 meV per atom below the crystal.", "This is the lowest state found from 65 collinear starts. The list's distances and energies, per Co, are from rougher runs with fewer k-points, on the structure relaxed from parallel spins. Some spins of a parallel start turned over by themselves, so there is no relaxed parallel state to compare with. The list leaves out further states, from +98 up."]}}